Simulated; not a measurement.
{"formula": "CsCaTiCl6", "space_group": "C2", "property": "orbital make-up of the electronic states", "method": {"name": "r²SCAN+U+rVV10 (U = 1.4 eV on Ti), with Löwdin's projections of the states", "program": "our DFT code", "known_error": "In our tests on eleven compounds of Cr to Ni, VASP's U, which acts on other orbitals than our DFT code's, gave the d states 1 to 9 points more of the valence edge, in one made the lowest empty state another band's, and moved the d states' centre up by up to 0.4 eV and the anion's p down by up to 0.6 in the five where those were compared, while another choice of orbitals often changes a share by 10 to 60% of itself."}, "notes": ["Our DFT code projects the states on free atoms' orbitals, made orthogonal by Löwdin's method, and our own script averages over energy, so counts and shares are approximate.", "A shell's centre is the mean energy of the middle 80% of its filled states, over all its element's atoms, and its marks are the means around their 10% and 90% points. Its count includes its share of the bonds, so a formally empty shell has one too.", "Energies are from the valence-band top, and states are counted down to −17 eV. A shell may have gaps between its marks, so its centre is a mean and needn't be a level. Weight in a distant band can pull a mark far out, and the centre too.", "The U lowers the filled states of the shell that it acts on and raises the empty ones, so these figures depend on its size.", "The shares of the highest filled and the lowest empty state are means over any states that are degenerate with them. Those within 0.3 eV can differ, since a flatter band nearby can outweigh that state.", "The rest of the states lies in shells that aren't named, such as most elements' outer s, or in no orbital, as between the atoms. Most metals' empty p shells aren't projected on, so their neighbours' counts and shares take in part of that weight.", "The empty d shell of Ca is projected on for the shares, and not for the counts.", "The empty d shell of Cs isn't projected on, so the other atoms' shares take in part of that weight.", "The d shell of Ca is wide enough to take in part of the neighbours' states, so its weight in the filled states can be too high.", "These states are calculated without spin–orbit coupling, which would split Cs 5p.", "The remaining notes are on the crystal's structure and ground state.", "The crystal's structure is within 0.1 Å of space group P312.", "In our tests on five chlorides and bromides, the gap in r²SCAN with a U was up to 1.5 eV too narrow.", "r²SCAN+U+rVV10 can choose the wrong magnetic order, or give one to a crystal that really has none.", "A U can give moments to a compound with one d electron that really has none, as it does the metal SrVO₃, and VO₂, whose ions really pair.", "With a U, an order of the d orbitals can distort a crystal far more than it really does."], "caution": "The crystal's structure or ground state is in some doubt; see the notes after the results.", "values": {"filled_shells": {"Cs 5p": {"electrons_per_atom": 6.0, "centre_eV": -7.5, "lower_mark_eV": -7.5, "upper_mark_eV": -7.2}, "Ti 3d": {"electrons_per_atom": 2.4, "centre_eV": -2.54, "lower_mark_eV": null, "upper_mark_eV": -0.1}, "Cl 3p": {"electrons_per_atom": 5.6, "centre_eV": -2.94, "lower_mark_eV": -4.0, "upper_mark_eV": -2.0}}, "shares_within_0.3_eV_of_the_valence_band_top_percent": {"Ti 3d": 77, "Cl 3p": 21, "the rest": 2}, "shares_within_0.3_eV_of_the_conduction_band_bottom_percent": {"Ti 3d": 87, "Cl 3p": 10, "Ca 3d": 1, "the rest": 2}, "shares_of_the_highest_filled_state_percent": {"Ti 3d": 75, "Cl 3p": 24, "the rest": 1}, "shares_of_the_lowest_empty_state_percent": {"Ti 3d": 85, "Cl 3p": 9, "Ca 3d": 1, "the rest": 4}, "other_spins_edge_below_the_valence_band_top_eV": 1.9, "other_spins_edge_above_the_conduction_band_bottom_eV": 0.64, "top_and_bottom_have_opposite_spins": false}, "structure": {"cell": {"a": 6.774, "b": 11.6, "c": 7.604, "beta": 90.42}, "sites": [["Cs", "2a", 0, 0, 0], ["Ca", "2b", 0, 0.6684, 0.5], ["Ti", "2b", 0, 0.3325, 0.5], ["Cl", "4c", 0.1337, 0.4854, 0.6885], ["Cl", "4c", 0.163, 0.1932, 0.6902], ["Cl", "4c", 0.2068, 0.8252, 0.6894]], "relaxed_in": "r²SCAN+U+rVV10 (U = 1.4 eV on Ti)", "starting_structure": "a calculated one from the Alexandria database"}, "ground_state": {"method": "r²SCAN+U+rVV10", "program": "our DFT code", "energy_above_hull_meV_per_atom": 51, "magnetic_order": "ferromagnetic", "kind_of_order_is_decided_in_this_method": false}, "notes_on_the_results": {"notes": ["Part of Ti 3d lies far down, among the s bands, which pull its lower mark down to −6.9 eV, so that isn't given as a value.", "The highest energy at which Cs 5p holds most of the states is −7.43 eV, and the next band begins 2.80 eV above that.", "The remaining notes are on the crystal's structure and ground state.", "The crystal's relaxation began in space group P312 with 9 atoms in the primitive cell, and didn't keep that symmetry.", "The magnetic order is undecided, since the lowest states are too close to rank with confidence.", "The electrons with a U may settle in several states, and this is the lowest that a search found in this cell."]}, "run_times": {"this_property": ["Our DFT code, r²SCAN+U+rVV10 single point with density of states, 2 runs (9 atoms, 100 k-points, 800-point k-mesh for the density of states, spin-polarised): 2.1 to 2.8 min each on 16 vCPUs (Intel Xeon).", "Of these, the runs added for the analysis of the shells (methods run: r²SCAN+U+rVV10) used 33 vCPU-minutes.", "Of these, the runs added for the analysis of the band edges (methods run: r²SCAN+U+rVV10) used 44 vCPU-minutes.", "A calculation may also rest on runs that weren't added for it."]}}